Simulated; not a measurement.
{"formula": "CsCuSnF6", "space_group": "P312", "property": "refractive index and optical absorption", "method": {"name": "r²SCAN by independent particles, moved to HSE06's gap, without excitons, local fields, phonons or spin–orbit coupling", "program": "dft", "known_error": "In our tests on 54 crystals with direct gaps over 1.2 eV, it missed the refractive index measured below the gap by 3% on average, while Abbe numbers were about a quarter too high, and absorption near the edge was often only half the measured."}, "notes": ["The onsets share the error of HSE06's gap. In our tests on 80 compounds of Cu or Ag, HSE06 missed the measured gap by 0.35 eV on average, and was usually too narrow.", "The remaining notes are on the crystal's structure and ground state.", "r²SCAN puts Cu's and Ag's filled d levels too high, so such a compound's gap is typically 1 to 2 eV too narrow, and can close."], "caution": "Some of these results are doubtful; see the notes after them.", "values": {"refractive_index_at_long_wavelengths": 1.44, "electronic_permittivity": 2.08, "refractive_index_at_589_nm": 1.47, "refractive_index_at_589_nm_by_polarisation": {"across c": 1.48, "along c": 1.44}, "birefringence_at_long_wavelengths": 0.026, "birefringence_at_589_nm": 0.043, "abbe_number": null, "onset_of_direct_absorption_at_1_per_μm_eV": 2.79, "onset_above_band_gap_eV": 0.4, "onset_of_direct_absorption_at_10_per_μm_eV": 7.77, "direct_absorption_at_589_nm_per_μm": 0, "efficiency_of_an_ideal_solar_cell_0.5_μm_thick_by_direct_absorption_percent": 8.8}, "structure": {"cell": {"a": 5.694, "c": 6.408}, "sites": [["Cs", "1a", 0, 0, 0], ["Cu", "1d", "1/3", "2/3", 0.5], ["Sn", "1f", "2/3", "1/3", 0.5], ["F", "6l", 0.396, 0.0342, 0.6761]], "relaxed_in": "r²SCAN", "starting_structure": "a calculated one from the Alexandria database"}, "ground_state": {"method": "r²SCAN", "program": "dft", "energy_above_hull_meV_per_atom": 102, "magnetic_order": "none"}, "notes_on_the_results": {"notes": ["Every transition is moved up by 1.87 eV, which makes the least direct gap 2.39 eV, as in HSE06. That is also its band gap.", "The transition across r²SCAN's least direct gap, at Γ, is forbidden or nearly so: its Kane energy 2|p|²/m is under 0.01 eV. No transition at that point up to 3.0 eV higher has a mean Kane energy of 1 eV.", "Direct absorption that is under 1 per μm, but can still matter in a thick piece, begins at the least direct gap of 2.39 eV.", "Some polarisation reaches 1 per μm at 2.62 eV, and at 3.74 eV all of them do, a spread of 1.12 eV. By axis, it is first reached at 2.62 eV across c and 3.74 eV along c.", "Up to 9 eV, the mean ε₂, smoothed by 0.1 eV, has a peak of 0.31 at 3.7 eV.", "The mean index rises by 0.0318 from 656 to 486 nm, for an Abbe number of 14.7, which doesn't count, since the crystal absorbs at or near those wavelengths.", "Sunlight (AM1.5G) offers 7.7 mA/cm² above the band gap of 2.39 eV, of which a film 500 nm thick on a mirror, with no reflection at its front, absorbs 4.6. With only the radiative loss of a perfect absorber with that gap, a film's efficiency would be 8.8%. That is as uncertain as the absorption near the edge.", "The shift exceeds the gap that it corrects, so the strength of the absorption near the edge is uncertain.", "Spin–orbit coupling, which is left out, narrows the least direct gap by 0.05 eV, and may move the onsets by as much."]}, "run_times": {"this_property": ["HSE06 single point with band energies (9 atoms, 96 k-points, bands at 2 k-points): 66 s on 16 vCPUs (Intel Xeon).", "r²SCAN single point with independent-particle optics (9 atoms, 192 k-points, 78 bands, k·p interpolation between the k-points): 48 s on 4 vCPUs (Intel Xeon).", "r²SCAN single point with independent-particle optics (9 atoms, 192 k-points, 1 k-point for the optics, 14 empty bands): 23 s on 4 vCPUs (Intel Xeon).", "Together these used 22 vCPU-minutes."]}}